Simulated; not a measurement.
{"formula": "YMg3Cu3", "space_group": "P6_3/m", "property": "relaxed structure and formation energy", "method": {"name": "r²SCAN", "program": "dft", "known_error": "On alloys and other crystals with few anions or none in our tests, it missed measured formation enthalpies by 0.05 eV per atom and volumes by 1.5% on average. Its competing phases and elements may have used any of our builds. Put on one zero, their energies agreed within 0.13 meV per atom in nine of ten, but about one magnetic run in fifty ended in another state."}, "notes": ["A learned potential took the relaxation's first steps, and DFT finished it. No distortion of lower symmetry was looked for, except any that an order of spins or orbitals brings, so the crystal may be unstable against one.", "The hull is built from a list of measured and predicted phases of these elements, in the same method. Most of those were relaxed by a learned potential and then loosely by DFT, which in a few left the potential's cell as it was.", "In our tests the cohesive energies of 22 transition metals missed by 0.4 eV per atom on average, and a compound carries its elements' errors in proportion.", "The states at the Fermi level are averaged over about 0.1 eV.", "The formation energy is relative to hcp Y (ferromagnetic in r²SCAN, unlike the real metal; the moments lower that metal by about 40 meV per Y atom), hcp Mg and fcc Cu.", "Our list of phases has no other structure of this formula, so none was compared."], "structure": {"cell": {"a": 8.203, "c": 4.436}, "sites": [["Y", "2c", "1/3", "2/3", 0.25], ["Mg", "6h", 0.262, 0.0321, 0.25], ["Cu", "6h", 0.4613, 0.4053, 0.25]], "relaxed_in": "r²SCAN", "before_relaxation": {"source": "a calculated one from the Alexandria database", "space_group": "P6_3/m", "cell": {"a": 8.38, "c": 4.372}, "sites": [["Y", "2c", "1/3", "2/3", 0.25], ["Mg", "6h", 0.2648, 0.0339, 0.25], ["Cu", "6h", 0.4602, 0.4038, 0.25]]}}, "values": {"formation_energy_eV_per_atom": -0.11, "energy_above_hull_meV_per_atom": 59, "cohesive_energy_eV_per_atom": 3.1, "band_gap_eV": 0.0, "states_at_fermi_level_per_eV_per_atom": 0.44, "unenhanced_sommerfeld_coefficient_mJ_per_K2_per_mol_of_atoms": 1.03, "density_g_per_cm3": 4.53, "volume_Å3_per_atom": 18.47, "magnetic_order": "none", "dimensions_of_bonding": 3, "is_polar": false, "nearest_neighbours_Å": {"Cu–Cu": 2.6, "Mg–Cu": 2.64, "Y–Cu": 2.82}, "neighbours": {"Y": "9 Cu (3 at 2.82 and 6 at 3.02 Å) and 3 Mg at 3.33 Å", "Mg": "4 Cu (1 at 2.64, 1 at 2.65 and 2 at 2.77 Å), 4 Mg at 3.01 Å and 1 Y at 3.33 Å", "Cu": "2 Cu at 2.60 Å, 4 Mg (1 at 2.64, 1 at 2.65 and 2 at 2.77 Å) and 3 Y (1 at 2.82 and 2 at 3.02 Å)"}, "lowest_mixture_of_other_formulas": [{"formula": "YMgCu4", "space_group": "F-43m", "share_of_atoms": 0.439, "formation_energy_eV_per_atom": -0.224, "structure_is_from": "the Materials Project"}, {"formula": "Y5Mg16Cu5", "space_group": "Cmcm", "share_of_atoms": 0.362, "formation_energy_eV_per_atom": -0.143, "structure_is_from": "the Materials Project"}, {"formula": "Mg2Cu", "space_group": "Fddd", "share_of_atoms": 0.199, "formation_energy_eV_per_atom": -0.095, "structure_is_from": "the Materials Project"}], "energy_above_that_mixture_meV_per_atom": 59}, "notes_on_the_results": {"notes": ["No lower state came from starting with parallel spins."]}, "run_times": {"relaxation_and_ground_state": ["The learned potential PET-MAD, first guess at the structure, which DFT may not use (14 atoms): 15 s on 4 vCPUs (AMD EPYC).", "r²SCAN single point, 2 runs (14 atoms): 10 s (45 k-points, spin-polarised) and 14 s (200 k-points, light settings) on 4 vCPUs.", "r²SCAN single point, 3 runs (14 atoms): from 10 s (200 k-points, spin-polarised, light settings) to 19 s (396 k-points) on 16 vCPUs (Intel Xeon), summing to 40 s.", "r²SCAN relaxation, 2 runs (14 atoms): 19 s (225 k-points, 7 steps) and 30 s (396 k-points, 6 steps) on 16 vCPUs (Intel Xeon).", "r²SCAN single point with band energies (14 atoms, 225 k-points, bands at 120 k-points): 7 s on 16 vCPUs (AMD EPYC).", "Together these used 28 vCPU-minutes."]}}